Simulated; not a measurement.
{"formula": "CaYCr2O8", "space_group": "F222", "property": "magnetic ground state among collinear orders", "method": {"name": "r²SCAN+U (U = 1 eV on Cr)", "program": "dft", "known_error": "On oxides and halides with a U in our tests, it told rightly whether a magnet has a net moment or is an antiferromagnet in 158 of 184, missed measured ordered moments by 0.3 μB on average, and gave an order to 10 of 11 that really have none. Its competing phases and elements may have used any of our builds. Put on one zero, their energies agreed within 0.13 meV per atom in nine of ten, but about one magnetic run in fifty ended in another state."}, "notes": ["The moments are spins alone, and a site's is that within a sphere whose radius is about 0.4 of its atom's shortest bond.", "A label such as Cr1 counts that element's sites, in the structure's order.", "With a U, an order of the d orbitals can distort a crystal far more than it really does."], "caution": "Some of these results are doubtful; see the notes after them.", "values": {"magnetic_order": "ferromagnetic", "kind_of_order_is_decided_in_this_method": false, "net_moment_μB_per_formula_unit": 1.0, "magnetisation_T": 0.073, "site_moments_μB": {"Cr1": 0.73, "Cr2": 0.09}, "list_of_orders": [{"order": "parallel spins", "energy_meV_per_magnetic_atom": 0}, {"order": "spins opposed in half of the Cr1–Cr1 pairs at 5.93 Å, half at 5.95 Å and none at 7.14 Å", "energy_meV_per_magnetic_atom": 0.6}, {"order": "spins opposed in half of the Cr1–Cr1 pairs at 5.93 Å, half at 5.95 Å and half at 7.14 Å", "energy_meV_per_magnetic_atom": 1.1}, {"order": "spins opposed in none of the Cr1–Cr1 pairs at 5.93 Å, all at 5.95 Å and all at 7.14 Å", "energy_meV_per_magnetic_atom": 2.0}, {"order": "spins opposed in all of the Cr1–Cr1 pairs at 5.93 Å, all at 5.95 Å and none at 7.14 Å", "energy_meV_per_magnetic_atom": 3.2}]}, "structure": {"cell": {"a": 6.251, "b": 10.078, "c": 10.126}, "sites": [["Ca", "4a", 0, 0, 0], ["Y", "4d", 0.25, 0.25, 0.75], ["Cr", "4b", 0, 0, 0.5], ["Cr", "4c", 0.25, 0.25, 0.25], ["O", "16k", 0.0854, 0.161, 0.1602], ["O", "16k", 0.1662, 0.0911, 0.596]], "relaxed_in": "r²SCAN+U (U = 1 eV on Cr)", "starting_structure": "a calculated one from the Alexandria database"}, "ground_state": {"method": "r²SCAN+U", "program": "dft", "energy_above_hull_meV_per_atom": 21}, "notes_on_the_results": {"notes": ["By their coarse meshes of k-points, the list's energies can be several meV off.", "The crystal's structure is within 0.1 Å of space group I-4m2.", "The crystal's relaxation began in space group I-4m2 with 12 atoms in the primitive cell, and didn't keep that symmetry.", "The magnetic order is undecided, since the lowest states are too close to rank with confidence. One of them has opposed spins and no net moment, and the values are for another.", "This is the lowest state found from 15 collinear starts. The list's distances and energies, per magnetic atom, are from rougher runs with fewer k-points, on the structure relaxed from parallel spins. With the two compared states relaxed and with the full k-points, the best other state of short period (spins opposed in half of the pairs at 5.93 Å, half at 5.95 Å and half at 7.14 Å) lies 1.1 meV per magnetic atom higher. An order that turns over less often, as with two layers up and two down, or unevenly, as with one spin in four, lies closer to parallel spins, at +0.5 meV per magnetic atom with the full k-points, but isn't counted as the best other state. The list leaves out further states, from +3.0 up. The atoms that count as magnetic here are half of the Cr.", "The electrons with a U may settle in several states, and this is the lowest that a search found in this cell. The orbitals with a U have less symmetry than the starting structure, and the atoms were free to follow.", "In our tests on oxides of tetravalent or pentavalent Cr, so narrow a gap in r²SCAN with a U was typically a quarter of HSE06's. So it may be several times too narrow, though the only one that we could set against measurement was too wide."]}}